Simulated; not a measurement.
{"molecule": "Fe(CO)4(NMe3)", "what": "How tetracarbonyl(trimethylamine)iron ionises, takes up an electron and breaks into ions, in the gas", "formula": "C7H9FeNO4", "ligands": {"CO": "carbonyl", "NMe3": "trimethylamine"}, "about": "Each species is calculated as one molecule in vacuum, in its lowest form found. Molecules are chosen to fill series, and some have never been made.", "series": ["The ions of M(CO)4(NMe3), in the gas", "The ions of Fe(CO)4L (L neutral), in the gas", "Ions by the loss of CO from M(CO)4(NMe3), in the gas", "Ions by the loss of CO from Fe(CO)4L (L neutral), in the gas", "Ions by the loss of NMe3 from M(CO)4(NMe3), in the gas", "Ions by the loss of L from Fe(CO)4L (L neutral), in the gas"], "method": {"program": "PySCF 2.15.1, with density fitting. Our own code converges most of its orbitals, by direct minimisation, moves the atoms, and does some of its sums in a faster order.", "structures": "Relaxed in ωB97X-D3(BJ) and def2-TZVP (def2-SVP on C and H past 12 atoms), with core potentials beyond Kr, and with diffuse s and p functions for an anion. Differences of its forces gave the harmonic vibrations. Hirshfeld's charges and spins rest on spherical, spin-restricted Hartree–Fock atoms in their ground configurations, with fractional fillings.", "search": "A neutral's shapes, conformers and spins were searched with the learned potential OrbMol-v2, and then with DFT. Each ion was relaxed in its likely spins, first in def2-SVP, from the neutral's structure, from forms that the potential proposed and, with up to 8 atoms, from stretched and bent ones. It's the lowest form that any start reached, even if its bonds changed. Other isomers weren't searched for, and may lie lower.", "energies": "Differences of single points on those structures, with all electrons and scalar relativity (X2C), in x2c-TZVPPall with diffuse s, p and d functions (on H, x2c-TZVPall with a diffuse s). Each electronic state is the lowest found in ωB97X-D3(BJ), and the other methods start from it. Open shells are unrestricted, and so is a singlet where that was found to lower it. The main method is ωB97M-V, whose VV10 term is added after convergence, and B2GP-PLYP is a double hybrid. Each species has the spin that is lowest in ωB97M-V, unless all three other functionals put another lower. PBE0, and r²SCAN more so, tend to spread a hole or an extra electron too widely, which makes such ions too stable. An anion counts only if it holds its electron, in ωB97M-V and at its own structure, since the energy of one that doesn't depends on the basis.", "shared_terms": "Every method's value includes the same spin–orbit shift, from two-component X2C with Boettger's screening, in a split-valence basis, with 30% exact and 70% non-collinear Slater exchange, whose spin part is scaled where a transition metal's spin would otherwise change. In tests that scaling itself lowered a state by up to 0.14 eV (2% of an ionisation energy), and which states had it isn't recorded. The shift can also miss much of a degenerate level's lowering, which matters most in small radicals of heavy metals. Adiabatic values and thresholds are for 0 K, with the same unscaled zero-point energies. Vertical ones have none. An affinity is positive where the anion lies below the neutral.", "neutrals_whose_search_was_refined_in_PBE0-D3(BJ)_in_dft": ["Fe(CO)4(NMe3)", "Fe(CO)3(NMe3)", "CO", "Fe(CO)4", "NMe3"]}, "checks_against_measurements": ["On 24 measured vertical ionisation energies of transition metals' compounds (d⁰ and d¹⁰ halides and oxides, metallocenes and two carbonyls), ωB97M-V is off by a mean of 0.22 eV (2.3%), which passes the limit of 5% that was set beforehand, as do its trends. It had no case like this one, so this counts as unchecked.", "On 23 measured adiabatic ionisation energies of transition metals' compounds (small oxides, carbonyls, Cp compounds and three monofluorides), ωB97M-V is off by a mean of 0.22 eV (2.9%), which passes the limit of 5% that was set beforehand, as do its trends. It had no case like this one, so this counts as unchecked.", "On 36 measured adiabatic electron affinities of transition metals' compounds (mostly oxides and carbonyls, with only two halides), ωB97M-V is off by a mean of 0.20 eV (9.8%), which passes the limit of 12% that was set beforehand, as do its trends. It had no case like this one, so this counts as unchecked.", "On 14 measured vertical detachment energies (two thirds of them of metal halides' closed-shell anions), ωB97M-V is off by a mean of 0.13 eV (2.7%), but that is too few to judge. It gave no value for 1 more. Its mean signed error is -2.0%, and its largest is 0.22 eV. Its differences between related molecules are 17% off, and 5 of the 5 that are clearly not zero have the right sign. The other methods' mean errors are PBE0-D3(BJ) 11.1% on 14, r²SCAN-D4 15.0% on 14, B2GP-PLYP-D3(BJ) 5.4% on 14, CCSD(T) 1.2% on 14.", "On 16 measured thresholds of dissociative ionisation (of halomethanes, three hydrides and three carbonyls), ωB97M-V is off by a mean of 0.25 eV (2.1%), which passes the limit of 3% that was set beforehand, as do its trends. It had no case like this one, so this counts as unchecked.", "Vertical affinities and the other thresholds have no check of their own."], "check_of_the_search": "120 of these molecules, of up to 25 atoms, were drawn at random and calculated again from other starts, with twice the search. Of 63 main-group ones, 59 kept their ionisation energies and adiabatic affinity within 0.05 eV (about 0.5% of an ionisation energy), and in 1 a value changed by over 0.2 eV or only one search found the ion. Of 57 with a transition metal, 54 kept their ionisation energies and adiabatic affinity within 0.05 eV (about 0.5% of an ionisation energy), and in none a value changed by over 0.2 eV or only one search found the ion.", "check_in_a_second_code": "Psi4 1.11 repeated ωB97M-V's single points for 56 small molecules drawn at random, from its own first guess and with no search for the electronic state. Of 99 adiabatic ionisation energies and affinities, 88 agree within 0.02 eV (about 0.2% of an ionisation energy, or 1% of an affinity), and 9 differ by over 0.1 eV. In 8 of those Psi4's total energies are the higher, as they would be if it stopped in a higher state. The median difference is 0.3 meV. ", "doubts": ["Some of these results are doubtful; see the notes after them."], "ionisation": {"vertical_ionisation_energy": {"eV": {"ωB97M-V": 7.17, "PBE0-D3(BJ)": 7.32, "r²SCAN-D4": 7.57, "B2GP-PLYP-D3(BJ)": 8.52}, "agreement": "They agree on its sign, and span 1.35 eV (19% of ωB97M-V's).", "of_which_eV": {"spin–orbit": 0.0}}, "adiabatic_ionisation_energy": {"eV": {"ωB97M-V": 6.31, "PBE0-D3(BJ)": 6.56, "r²SCAN-D4": 6.99, "B2GP-PLYP-D3(BJ)": 7.96}, "agreement": "They agree on its sign, and span 1.65 eV (26% of ωB97M-V's).", "of_which_eV": {"zero-point": -0.03, "spin–orbit": 0.0}}, "the_ion's_relaxation_from_the_neutral's_structure_in_ωB97M-V_eV": -0.83, "the_orbital_that_is_emptied_in_ωB97M-V": {"percent_on": {"Fe 3d": 61, "C 2p": 18, "O 2p": 13, "C 2s": 4}, "rms_radius_Å": 1.5, "without_that_electron_it_is_a": "doublet"}}, "attachment": {"adiabatic_electron_affinity": {"the_ion_is": "loosely held pieces", "eV": {"ωB97M-V": 1.07, "PBE0-D3(BJ)": 1.36, "r²SCAN-D4": 1.49, "B2GP-PLYP-D3(BJ)": -0.3}, "agreement": "They disagree on its sign, and span 1.79 eV (167% of ωB97M-V's).", "of_which_eV": {"zero-point": 0.15, "spin–orbit": 0.0}}, "anion's_vertical_detachment_energy": {"the_ion_is": "loosely held pieces", "eV": {"ωB97M-V": 2.76, "PBE0-D3(BJ)": 2.96, "r²SCAN-D4": 3.18, "B2GP-PLYP-D3(BJ)": 2.57}, "agreement": "They agree on its sign, and span 0.61 eV (22% of ωB97M-V's).", "of_which_eV": {"spin–orbit": 0.0}}, "the_extra_electron's_orbital_in_the_relaxed_anion_in_ωB97M-V": {"percent_on": {"Fe 3d": 51, "C 2p": 26, "O 2p": 17}, "rms_radius_Å": 1.6, "without_that_electron_it_is_a": "triplet"}, "notes": ["At the neutral's structure, Fe(CO)4(NMe3)⁻ isn't bound in these calculations, so no vertical affinity is given.", "Fe(CO)4(NMe3)⁻ has 1 stretched or broken Fe–N bond (5.08 Å). Without the long bond, its pieces are C4FeO4 (Hirshfeld charge -0.96) and C3H9N (Hirshfeld charge -0.04).", "A spectrum is unlikely to show the adiabatic value, since that form is so unlike the neutral, and a barrier may lie between them.", "With its dipole of 4.8 D in ωB97M-V, the neutral may hold an electron very weakly at its own structure, farther out than these bases reach."]}, "breaking": {"a_threshold_is": "The least energy that an electron has to bring, for two parts at rest in their lowest forms. An ion can appear later than that, since no barrier or rate of breaking is calculated, and attachment happens only at the molecule's resonances, which aren't calculated either. A negative threshold means that the step gives out energy. To break a bond into neutrals or an ion pair, an electron usually has to excite the molecule first, which can take several eV more than the energy given. Only the breaks that are listed were calculated, and another, such as one within a ligand or the loss of H2 or HX, may need less.", "breaks": [{"parts": [{"species": "Fe(CO)3(NMe3)", "name": "tricarbonyl(trimethylamine)iron", "spins": {"Fe(CO)3(NMe3)": "triplet", "Fe(CO)3(NMe3)⁺": "quartet", "Fe(CO)3(NMe3)⁻": "doublet"}, "in_ωB97M-V_eV": {"adiabatic ionisation energy": 5.93, "adiabatic electron affinity": 0.53}}, {"species": "CO", "name": "carbon monoxide", "spins": {"CO": "singlet", "CO⁺": "doublet"}, "in_ωB97M-V_eV": {"adiabatic ionisation energy": 14.21}, "notes": ["No form of CO⁻ was found that holds its electron and lies less than 1 eV above CO, in ωB97X-D3(BJ) and without zero-point energy."]}], "thresholds": [{"bond dissociation energy at 0 K": "Fe(CO)4(NMe3) → Fe(CO)3(NMe3) + CO", "eV": {"ωB97M-V": 0.95, "PBE0-D3(BJ)": 1.08, "r²SCAN-D4": 1.45, "B2GP-PLYP-D3(BJ)": 3.12}, "agreement": "They agree on its sign, and span 2.17 eV (228% of ωB97M-V's).", "of_which_eV": {"zero-point": -0.19, "spin–orbit": 0.0}}, {"dissociative ionisation": "e⁻ + Fe(CO)4(NMe3) → Fe(CO)3(NMe3)⁺ + CO + 2 e⁻", "eV": {"ωB97M-V": 6.88, "PBE0-D3(BJ)": 7.39, "r²SCAN-D4": 8.39, "B2GP-PLYP-D3(BJ)": 9.23}, "agreement": "They agree on its sign, and span 2.35 eV (34% of ωB97M-V's).", "of_which_eV": {"zero-point": -0.22, "spin–orbit": 0.0}, "dissociation_energy_of_Fe(CO)4(NMe3)⁺_into_these_in_ωB97M-V_eV": 0.57}, {"dissociative ionisation": "e⁻ + Fe(CO)4(NMe3) → Fe(CO)3(NMe3) + CO⁺ + 2 e⁻", "eV": {"ωB97M-V": 15.17, "PBE0-D3(BJ)": 15.05, "r²SCAN-D4": 15.29, "B2GP-PLYP-D3(BJ)": 17.14}, "agreement": "They agree on its sign, and span 2.09 eV (14% of ωB97M-V's).", "of_which_eV": {"zero-point": -0.18, "spin–orbit": 0.0}, "dissociation_energy_of_Fe(CO)4(NMe3)⁺_into_these_in_ωB97M-V_eV": 8.86}, {"dissociative attachment": "e⁻ + Fe(CO)4(NMe3) → Fe(CO)3(NMe3)⁻ + CO", "eV": {"ωB97M-V": 0.42, "PBE0-D3(BJ)": 0.36, "r²SCAN-D4": 0.36, "B2GP-PLYP-D3(BJ)": 2.72}, "agreement": "They agree on its sign, and span 2.36 eV (562% of ωB97M-V's).", "of_which_eV": {"zero-point": -0.21, "spin–orbit": 0.0}, "dissociation_energy_of_Fe(CO)4(NMe3)⁻_into_these_in_ωB97M-V_eV": 1.49}, {"ion pair": "e⁻ + Fe(CO)4(NMe3) → Fe(CO)3(NMe3)⁻ + CO⁺ + e⁻", "eV": {"ωB97M-V": 14.63, "PBE0-D3(BJ)": 14.34, "r²SCAN-D4": 14.19, "B2GP-PLYP-D3(BJ)": 16.74}, "agreement": "They agree on its sign, and span 2.55 eV (17% of ωB97M-V's).", "of_which_eV": {"zero-point": -0.21, "spin–orbit": 0.0}}]}, {"parts": [{"species": "Fe(CO)4", "name": "tetracarbonyliron", "spins": {"Fe(CO)4": "triplet", "Fe(CO)4⁺": "doublet", "Fe(CO)4⁻": "doublet"}, "in_ωB97M-V_eV": {"adiabatic ionisation energy": 6.96, "adiabatic electron affinity": 1.92}}, {"species": "NMe3", "name": "trimethylamine", "spins": {"NMe3": "singlet", "NMe3⁺": "doublet"}, "in_ωB97M-V_eV": {"adiabatic ionisation energy": 7.72}, "notes": ["No form of NMe3⁻ was found that holds its electron and lies less than 1 eV above NMe3, in ωB97X-D3(BJ) and without zero-point energy."]}], "thresholds": [{"bond dissociation energy at 0 K": "Fe(CO)4(NMe3) → Fe(CO)4 + NMe3", "eV": {"ωB97M-V": 1.03, "PBE0-D3(BJ)": 1.0, "r²SCAN-D4": 1.28, "B2GP-PLYP-D3(BJ)": 2.51}, "agreement": "They agree on its sign, and span 1.51 eV (147% of ωB97M-V's).", "of_which_eV": {"zero-point": -0.17, "spin–orbit": 0.0}}, {"dissociative ionisation": "e⁻ + Fe(CO)4(NMe3) → Fe(CO)4⁺ + NMe3 + 2 e⁻", "eV": {"ωB97M-V": 7.98, "PBE0-D3(BJ)": 8.3, "r²SCAN-D4": 9.02, "B2GP-PLYP-D3(BJ)": 10.06}, "agreement": "They agree on its sign, and span 2.08 eV (26% of ωB97M-V's).", "of_which_eV": {"zero-point": -0.14, "spin–orbit": 0.0}, "dissociation_energy_of_Fe(CO)4(NMe3)⁺_into_these_in_ωB97M-V_eV": 1.67}, {"dissociative ionisation": "e⁻ + Fe(CO)4(NMe3) → Fe(CO)4 + NMe3⁺ + 2 e⁻", "eV": {"ωB97M-V": 8.75, "PBE0-D3(BJ)": 8.56, "r²SCAN-D4": 8.74, "B2GP-PLYP-D3(BJ)": 10.21}, "agreement": "They agree on its sign, and span 1.65 eV (19% of ωB97M-V's).", "of_which_eV": {"zero-point": -0.22, "spin–orbit": 0.0}, "dissociation_energy_of_Fe(CO)4(NMe3)⁺_into_these_in_ωB97M-V_eV": 2.44}, {"dissociative attachment": "e⁻ + Fe(CO)4(NMe3) → Fe(CO)4⁻ + NMe3", "eV": {"ωB97M-V": -0.9, "PBE0-D3(BJ)": -1.18, "r²SCAN-D4": -1.3, "B2GP-PLYP-D3(BJ)": 0.43}, "agreement": "They disagree on its sign, and span 1.73 eV (192% of ωB97M-V's).", "of_which_eV": {"zero-point": -0.16, "spin–orbit": 0.0}, "dissociation_energy_of_Fe(CO)4(NMe3)⁻_into_these_in_ωB97M-V_eV": 0.17}, {"ion pair": "e⁻ + Fe(CO)4(NMe3) → Fe(CO)4⁻ + NMe3⁺ + e⁻", "eV": {"ωB97M-V": 6.83, "PBE0-D3(BJ)": 6.38, "r²SCAN-D4": 6.16, "B2GP-PLYP-D3(BJ)": 8.13}, "agreement": "They agree on its sign, and span 1.97 eV (29% of ωB97M-V's).", "of_which_eV": {"zero-point": -0.2, "spin–orbit": 0.0}}]}], "notes": ["In ωB97M-V the lowest dissociative ionisation here is e⁻ + Fe(CO)4(NMe3) → Fe(CO)3(NMe3)⁺ + CO + 2 e⁻, at 6.88 eV. It's the lowest in the other methods too.", "In ωB97M-V the lowest dissociative attachment here is e⁻ + Fe(CO)4(NMe3) → Fe(CO)4⁻ + NMe3, at -0.90 eV. It's the lowest in the other methods too."]}, "structures": [{"species": "Fe(CO)4(NMe3)", "spin": "singlet", "in_ωB97X-D3(BJ)": {"parts": [{"part": "Fe", "count": 1, "Hirshfeld_charge_e": -0.07}, {"part": "CO", "count": 3, "distances_Å": {"Fe–C": 1.803}, "Hirshfeld_charge_e": -0.07}, {"part": "CO", "count": 1, "distances_Å": {"Fe–C": 1.783}, "Hirshfeld_charge_e": 0.0}, {"part": "NMe3", "count": 1, "distances_Å": {"Fe–N": 2.133}, "Hirshfeld_charge_e": 0.28}], "angles_degrees": {"C–Fe–C": [90, 120], "C–Fe–N": [90, 180]}, "zero_point_energy_eV": 4.342, "atoms_Å": "Fe 0.000 0.000 0.000; C -1.052 1.006 -1.064; O -1.722 1.637 -1.753; C 1.794 0.085 -0.165; O 2.936 0.127 -0.280; C -0.044 -1.310 -1.208; O -0.073 -2.151 -1.984; C -0.738 -1.109 1.216; O -1.207 -1.829 1.979; C 0.864 1.181 2.614; N 0.047 1.569 1.445; C 0.629 2.798 0.865; C -1.316 1.886 1.921; H 0.885 1.999 3.356; H 1.890 0.960 2.296; H 0.443 0.284 3.083; H 1.652 2.602 0.522; H 0.031 3.125 0.006; H 0.650 3.606 1.618; H -1.282 2.699 2.668; H -1.942 2.201 1.077; H -1.768 0.997 2.378"}}, {"species": "Fe(CO)4(NMe3)⁺", "spin": "doublet", "⟨S²⟩_in_ωB97M-V": 0.76, "spins_relaxed": ["doublet", "quartet"], "starts_relaxed": {"by the learned potential": 38, "by DFT": 3}, "in_ωB97X-D3(BJ)": {"parts": [{"part": "Fe", "count": 1, "Hirshfeld_charge_e": 0.06, "Hirshfeld_spin": 0.91}, {"part": "CO", "count": 2, "distances_Å": {"Fe–C": 1.889}, "Hirshfeld_charge_e": 0.15, "Hirshfeld_spin": 0.03}, {"part": "CO", "count": 1, "distances_Å": {"Fe–C": 1.851}, "Hirshfeld_charge_e": 0.12, "Hirshfeld_spin": 0.0}, {"part": "CO", "count": 1, "distances_Å": {"Fe–C": 1.923}, "Hirshfeld_charge_e": 0.12, "Hirshfeld_spin": 0.01}, {"part": "NMe3", "count": 1, "distances_Å": {"Fe–N": 2.083}, "Hirshfeld_charge_e": 0.4, "Hirshfeld_spin": 0.02}], "angles_degrees": {"C–Fe–C": [87, 97, 165], "C–Fe–N": [92, 97, 166]}, "zero_point_energy_eV": 4.312, "atoms_Å": "Fe 0.000 0.000 0.000; C -1.582 0.706 -0.752; O -2.528 1.069 -1.249; C 1.785 -0.493 0.372; O 2.844 -0.845 0.544; C 0.156 -1.008 -1.545; O 0.247 -1.627 -2.486; C -0.840 -1.357 1.074; O -1.333 -2.128 1.735; C 0.842 1.120 2.650; N 0.043 1.490 1.454; C 0.671 2.669 0.805; C -1.308 1.874 1.940; H 0.801 1.930 3.396; H 1.892 0.961 2.379; H 0.437 0.204 3.102; H 1.685 2.414 0.468; H 0.074 2.982 -0.062; H 0.735 3.512 1.513; H -1.222 2.643 2.725; H -1.908 2.291 1.122; H -1.819 0.997 2.358"}}, {"species": "Fe(CO)4(NMe3)⁻", "spin": "doublet", "⟨S²⟩_in_ωB97M-V": 0.78, "starts_relaxed": {"by the learned potential": 18, "by DFT": 2}, "in_ωB97X-D3(BJ)": {"parts": [{"part": "Fe", "count": 1, "Hirshfeld_charge_e": -0.15, "Hirshfeld_spin": 0.82}, {"part": "CO", "count": 1, "distances_Å": {"Fe–C": 1.772}, "Hirshfeld_charge_e": -0.18, "Hirshfeld_spin": -0.01}, {"part": "CO", "count": 3, "distances_Å": {"Fe–C": 1.782}, "Hirshfeld_charge_e": -0.21, "Hirshfeld_spin": 0.06}, {"part": "NMe3", "count": 1, "distances_Å": {"Fe–N": 5.083}, "Hirshfeld_charge_e": -0.04, "Hirshfeld_spin": 0.0}], "angles_degrees": {"C–Fe–C": [99, 117, 118], "C–Fe–N": [59, 68, 73, 165]}, "zero_point_energy_eV": 4.196, "atoms_Å": "Fe 0.000 0.000 0.000; C -1.026 1.039 -1.003; O -1.698 1.727 -1.655; C 0.845 1.267 0.925; O 1.361 2.131 1.509; C 0.903 -0.832 -1.297; O 1.461 -1.346 -2.177; C -1.275 -0.918 0.842; O -2.144 -1.478 1.374; C -2.092 2.043 3.178; N -2.601 3.354 2.798; C -1.911 3.861 1.620; C -2.512 4.289 3.900; H -1.027 2.077 3.494; H -2.157 1.350 2.328; H -2.691 1.637 4.009; H -2.011 3.146 0.790; H -2.361 4.818 1.309; H -0.826 4.021 1.798; H -1.462 4.469 4.230; H -2.947 5.260 3.610; H -3.078 3.907 4.766"}}], "notes_on_the_results": {"doubts": ["ωB97M-V lies 0.51 eV outside the other functionals' range for e⁻ + Fe(CO)4(NMe3) → Fe(CO)3(NMe3)⁺ + CO + 2 e⁻ (and over 0.3 eV for 1 more threshold), so the main value is unsure. In smaller compounds of transition metals where it did so, CCSD(T) usually lay towards the others.", "The double hybrid lies 2.30 eV outside the other functionals' range for e⁻ + Fe(CO)4(NMe3) → Fe(CO)3(NMe3)⁻ + CO (and over 0.6 eV for the vertical ionisation energy, the adiabatic ionisation energy, the adiabatic electron affinity and 9 more thresholds). Either side may be wrong, as where one determinant describes a species badly.", "In the reference determinant of B2GP-PLYP-D3(BJ), Fe(CO)4(NMe3)⁻ is a mixture of spins (⟨S²⟩ is 1.76, against 0.75 for a pure doublet), which makes B2GP-PLYP-D3(BJ) less sure.", "In the reference determinant of B2GP-PLYP-D3(BJ), Fe(CO)3(NMe3) is a mixture of spins (⟨S²⟩ is 2.84, against 2.00 for a pure triplet), which makes B2GP-PLYP-D3(BJ) less sure.", "The methods disagree on the spin of Fe(CO)3(NMe3)⁺: the doublet is lower in r²SCAN-D4 and B2GP-PLYP-D3(BJ), by up to 0.15 eV. The relaxed Fe(CO)3(NMe3)⁺ is taken as the quartet in every method.", "In ωB97M-V, Fe(CO)3(NMe3)⁻ is a mixture of spins (⟨S²⟩ is 0.92, against 0.75 for a pure doublet), and no energy is corrected for that.", "The methods disagree on the spin of Fe(CO)4: the singlet is lower in B2GP-PLYP-D3(BJ), by up to 1.11 eV. The relaxed Fe(CO)4 is taken as the triplet in every method.", "In the reference determinant of B2GP-PLYP-D3(BJ), Fe(CO)4 is a mixture of spins (⟨S²⟩ is 2.44, against 2.00 for a pure triplet), which makes B2GP-PLYP-D3(BJ) less sure.", "The methods disagree on the spin of Fe(CO)4⁺: the quartet is lower in ωB97M-V, by up to 0.05 eV. The relaxed Fe(CO)4⁺ is taken as the doublet in every method.", "In the reference determinant of B2GP-PLYP-D3(BJ), Fe(CO)4⁻ is a mixture of spins (⟨S²⟩ is 1.73, against 0.75 for a pure doublet), which makes B2GP-PLYP-D3(BJ) less sure.", "In the reference determinant of B2GP-PLYP-D3(BJ), Fe(CO)4(NMe3) at the anion's structure is a mixture of spins (⟨S²⟩ is 2.32, against 2.00 for a pure triplet), which makes B2GP-PLYP-D3(BJ) less sure.", "In B2GP-PLYP-D3(BJ), Fe(CO)4(NMe3) at the anion's structure slid away from the electronic state that it started in."]}, "run_times": ["ωB97X-D3(BJ) relaxations of a neutral species, with its vibrations, and its single points in four functionals and with spin–orbit coupling, and its ions at that structure, its Hartree–Fock orbitals and its dipole in small fields, in PySCF, 2 runs (20 to 22 atoms): 1,764 to 2,830 s each on 16 vCPUs (AMD EPYC).", "search over the ions' shapes, conformers and spins, with the learned potential OrbMol-v2, 4 runs (9 to 22 atoms): 41 to 222 s each on 4 vCPUs (AMD EPYC).", "ωB97X-D3(BJ) relaxations of a cation, with its vibrations, and its single points in four functionals and with spin–orbit coupling, in PySCF, 2 runs (20 to 22 atoms): 1,942 to 2,213 s each on 16 vCPUs (AMD EPYC).", "ωB97X-D3(BJ) relaxations of an anion, with its vibrations, and its single points in four functionals and with spin–orbit coupling, in PySCF, 2 runs (20 to 22 atoms): 2,681 to 3,267 s each on 16 vCPUs (AMD EPYC).", "ωB97X-D3(BJ) relaxations of a neutral species, with its vibrations, and its single points in four functionals and with spin–orbit coupling, and its ions at that structure, its Hartree–Fock orbitals and its dipole in small fields, in PySCF, 2 runs (2 to 13 atoms): 21 to 304 s each on 4 vCPUs (AMD EPYC).", "ωB97X-D3(BJ) relaxations of a cation, with its vibrations, and its single points in four functionals and with spin–orbit coupling, in PySCF, 2 runs (2 to 13 atoms): 26 to 242 s each on 4 vCPUs (AMD EPYC).", "ωB97X-D3(BJ) relaxations of an anion, in PySCF, 2 runs (2 to 13 atoms): 14 to 129 s each on 4 vCPUs (AMD EPYC).", "ωB97X-D3(BJ) relaxations of a neutral species, with its vibrations, and its single points in four functionals and with spin–orbit coupling, and its ions at that structure, its Hartree–Fock orbitals and its dipole in small fields, in PySCF (9 atoms): 2,067 s on 8 vCPUs (AMD EPYC).", "ωB97X-D3(BJ) relaxations of a cation, with its vibrations, and its single points in four functionals and with spin–orbit coupling, in PySCF (9 atoms): 1,771 s on 8 vCPUs (AMD EPYC).", "ωB97X-D3(BJ) relaxations of an anion, with its vibrations, and its single points in four functionals and with spin–orbit coupling, in PySCF (9 atoms): 2,452 s on 8 vCPUs (AMD EPYC)."]}